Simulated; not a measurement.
{"series": "on bare Mo(110): TiL₄ dissociates at its bond to L", "what_changes": "the ligand L", "about": "These values are gathered from the members' own records, and the series may have further members that aren't given here. A pair of members is compared in the methods that have both. The methods disagree on it if two put it in opposite orders, each by more than any stated margin, and it's otherwise too close to tell if one is within that margin. Signs are counted likewise. A percentage is null where the mean size is within the margin. Agreement between methods doesn't show that they're right.", "quantities": [{"quantity": "the adsorption energy, in eV", "methods_and_checks": ["Plane-wave PAW DFT on slabs in the DFT code, with no zero-point terms. A learned potential proposed the structures, r²SCAN+rVV10 converged them, and any other method is a single point on those. This sort of step missed our check against measurements. Against 10 barriers from the gas to the dissociation of H₂, CH₄ and NH₃ on elemental metals, derived from experiments, r²SCAN+rVV10 was off by 0.34 eV on average (55% of their mean size), and too low in 9. Of 24 differences over 0.3 eV between those cases, r²SCAN+rVV10 had the right sign in 24, and was off by 0.26 eV (35%) on average. Most of the references are for a rigid face, where ours relaxes. That of H₂ on Ru is on the way in from the gas, where ours is a later saddle. No precursor was checked. RPBE has no dispersion term, so can put a state that dispersion binds, as it does a large adsorbed molecule, far too high. The methods' agreement is therefore also counted without it."], "members": [{"member": "Cl", "note": "Its own record lists a doubt.", "r²SCAN+rVV10": -3.96, "rev-vdW-DF2": -3.57, "RPBE": -1.68}, {"member": "NMe₂", "r²SCAN+rVV10": -3.53, "rev-vdW-DF2": -3.1, "RPBE": 0.04}], "agreement": {"margin": 0.03, "all methods but RPBE": {"on_each_member's_sign": {"agree": 2, "disagree": 0}, "on_each_pair's_order": {"agree": 1, "disagree": 0}}, "all methods": {"on_each_member's_sign": {"agree": 1, "disagree": 1}, "on_each_pair's_order": {"agree": 1, "disagree": 0}}, "rev-vdW-DF2 against r²SCAN+rVV10": {"on_each_member's_sign": {"agree": 2, "disagree": 0}, "on_each_pair's_order": {"agree": 1, "disagree": 0}, "mean_difference": 0.41, "mean_absolute_difference_as_percent_of_the_mean_size": 10.9, "mean_absolute_difference_in_changes_between_members_as_percent_of_their_mean_size": 9.3}, "RPBE against r²SCAN+rVV10": {"on_each_member's_sign": {"agree": 1, "disagree": 1}, "on_each_pair's_order": {"agree": 1, "disagree": 0}, "mean_difference": 2.92, "mean_absolute_difference_as_percent_of_the_mean_size": 78.1, "mean_absolute_difference_in_changes_between_members_as_percent_of_their_mean_size": 300.0}}}, {"quantity": "the reaction energy, in eV", "methods_and_checks": ["Plane-wave PAW DFT on slabs in the DFT code, with no zero-point terms. A learned potential proposed the structures, r²SCAN+rVV10 converged them, and any other method is a single point on those. This sort of step missed our check against measurements. Against 10 barriers from the gas to the dissociation of H₂, CH₄ and NH₃ on elemental metals, derived from experiments, r²SCAN+rVV10 was off by 0.34 eV on average (55% of their mean size), and too low in 9. Of 24 differences over 0.3 eV between those cases, r²SCAN+rVV10 had the right sign in 24, and was off by 0.26 eV (35%) on average. Most of the references are for a rigid face, where ours relaxes. That of H₂ on Ru is on the way in from the gas, where ours is a later saddle. No precursor was checked. RPBE has no dispersion term, so can put a state that dispersion binds, as it does a large adsorbed molecule, far too high. The methods' agreement is therefore also counted without it."], "members": [{"member": "Cl", "note": "Its own record lists a doubt.", "r²SCAN+rVV10": -3.95, "rev-vdW-DF2": -3.55, "RPBE": -1.69}, {"member": "NMe₂", "r²SCAN+rVV10": -3.91, "rev-vdW-DF2": -3.49, "RPBE": -0.47}], "agreement": {"margin": 0.03, "all methods but RPBE": {"on_each_member's_sign": {"agree": 2, "disagree": 0}, "on_each_pair's_order": {"agree": 1, "disagree": 0}}, "all methods": {"on_each_member's_sign": {"agree": 2, "disagree": 0}, "on_each_pair's_order": {"agree": 1, "disagree": 0}}, "rev-vdW-DF2 against r²SCAN+rVV10": {"on_each_member's_sign": {"agree": 2, "disagree": 0}, "on_each_pair's_order": {"agree": 1, "disagree": 0}, "mean_difference": 0.41, "mean_absolute_difference_as_percent_of_the_mean_size": 10.4, "mean_absolute_difference_in_changes_between_members_as_percent_of_their_mean_size": 50.0}, "RPBE against r²SCAN+rVV10": {"on_each_member's_sign": {"agree": 2, "disagree": 0}, "on_each_pair's_order": {"agree": 1, "disagree": 0}, "mean_difference": 2.85, "mean_absolute_difference_as_percent_of_the_mean_size": 72.5, "mean_absolute_difference_in_changes_between_members_as_percent_of_their_mean_size": 2950.0}}}]}